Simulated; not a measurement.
{"formula": "SrCu2SiSe4", "space_group": "I222", "property": "large polarons", "method": {"name": "r²SCAN, by Fröhlich's model and Feynman's solution of it, from the band masses, the Born charges and the vibrations at Γ", "program": "dft", "known_error": "In our tests on six simple semiconductors and halides, the electrons' coupling lay within 20% of the value that follows from measurements in five (listed by Devreese, arXiv:cond-mat/0004497) and was half of it in CuCl (whose measured phonon we took from memory), and holes, edges of d or f bands and compounds of Pb, Bi or Po weren't tested."}, "notes": ["The remaining notes are on the crystal's structure and ground state.", "r²SCAN puts Cu's and Ag's filled d levels too high, so such a compound's gap is typically 0.6 to 1.1 eV too narrow, and can close."], "caution": "The crystal's structure or ground state is in some doubt; see the notes after the results.", "structure": {"cell": {"a": 6.501, "b": 7.235, "c": 8.02}, "sites": [["Sr", "2a", 0, 0, 0], ["Cu", "4j", 0, 0.5, 0.1636], ["Si", "2c", 0, 0, 0.5], ["Se", "8k", 0.2045, 0.1816, 0.6646]], "relaxed_in": "r²SCAN", "starting_structure": "a calculated one, made by putting other elements into a structure from the Materials Project or the Crystallography Open Database and relaxing it with the learned potential PET-OMat"}, "values": {"electron_frohlich_coupling": null, "electron_polaron_binding_meV": null, "electron_polaron_mass_m_e": null, "hole_frohlich_coupling": null, "hole_polaron_binding_meV": null, "hole_polaron_mass_m_e": null, "mean_longitudinal_polar_phonon_meV": null}, "ground_state": {"method": "r²SCAN", "program": "dft", "energy_above_hull_meV_per_atom": 45, "magnetic_order": "none"}, "notes_on_the_results": {"notes": ["A vibration at Γ is imaginary, at 38i cm⁻¹, so the crystal would distort. That vibration's kinetic energy is 93% Cu. The model can't be solved with that vibration. ε∞, which doesn't depend on the vibrations, is 6.88.", "The remaining notes are on the crystal's structure and ground state.", "Another structure of this formula, one from our own calculations in space group Ama2, lies 42 meV per atom below the crystal."]}, "run_times": {"this_property": ["r²SCAN DFPT Γ-point phonons, permittivity and Born charges with their ground state (8 atoms, 6×6×6 k-mesh, 9×9×9 k-mesh for the density and further k-points of its own for the field's response): 5.0 min on 16 vCPUs (Intel Xeon).", "r²SCAN DFPT Γ-point phonons with their ground state (8 atoms, 768 k-points): 4.9 min on 16 vCPUs (Intel Xeon).", "r²SCAN single point with band energies (8 atoms, 5×5×5 k-mesh, bands at 56 k-points): 31 s on 4 vCPUs (Intel Xeon).", "Together these used 2.7 vCPU-hours."]}}